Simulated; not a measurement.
{"material": "amorphous Zr₇₃W₂₇", "nominal_atomic_percent": {"W": 27.0, "Zr": 73.0}, "how_its_cells_were_made": "The learned potential PET-MAD-S 1.6 cooled 6 melts of about 100 atoms (starting temperature 2100 to 2700 K) at 17 to 57 K/ps, with its pressure corrected to DFT's, to 45% of their starting temperature, and then to 300 K in a few ps. VASP, in r²SCAN at one k-point, without spin, then relaxed each glass's atoms and volume at 0 K. So fast a quench leaves more disorder than a real glass has, and the composition may really crystallise or unmix.", "cell": "Number 2 of 6. One cell's values scatter about the glass's.", "atoms_in_the_cell": {"W": 27, "Zr": 73}, "structure": {"method": "A learned potential's quench, relaxed in r²SCAN by VASP.", "cubic_cell_side_angstrom": 12.862, "positions_angstrom": {"W": [[8.05, 10.88, 8.59], [12.26, 1.29, 8.33], [6.11, 12.52, 1.17], [4.1, 1.46, 8.22], [5.32, 11.95, 8.56], [1.41, 10.04, 12.66], [9.31, 12.0, 10.92], [8.64, 11.61, 0.61], [1.67, 10.66, 2.25], [10.06, 8.54, 1.19], [8.15, 2.84, 4.32], [7.73, 1.41, 2.08], [2.33, 0.67, 4.33], [9.81, 5.34, 7.74], [1.57, 0.77, 6.78], [10.44, 4.2, 4.61], [6.95, 4.62, 11.68], [11.14, 7.54, 3.33], [12.81, 11.37, 7.68], [5.45, 2.97, 10.21], [10.13, 12.48, 8.24], [0.93, 8.8, 7.15], [4.3, 0.02, 6.01], [7.99, 3.8, 1.22], [10.44, 3.08, 2.33], [10.06, 1.49, 10.12], [11.63, 9.51, 5.96]], "Zr": [[4.34, 10.47, 0.55], [9.4, 10.94, 5.99], [1.79, 6.18, 6.49], [5.92, 7.92, 3.64], [6.07, 9.18, 9.04], [3.46, 5.98, 3.99], [2.63, 7.75, 11.91], [11.46, 3.94, 9.3], [6.57, 6.06, 9.04], [3.58, 8.7, 5.46], [2.83, 3.12, 2.75], [11.55, 7.9, 11.62], [11.43, 10.74, 0.16], [3.54, 7.83, 8.61], [1.66, 5.99, 9.38], [0.85, 8.24, 4.25], [5.89, 7.93, 11.7], [3.32, 0.35, 1.65], [10.8, 9.66, 8.9], [7.92, 5.21, 6.03], [9.97, 3.72, 11.98], [1.35, 11.05, 5.02], [12.09, 11.98, 10.47], [0.11, 0.16, 2.33], [9.95, 0.75, 3.73], [1.56, 12.71, 12.45], [11.85, 0.03, 5.64], [3.2, 8.26, 2.06], [12.01, 6.93, 8.59], [1.92, 0.1, 9.56], [9.22, 6.39, 10.24], [6.31, 10.12, 6.16], [6.62, 11.23, 11.31], [3.05, 10.87, 7.58], [8.18, 3.57, 9.3], [3.58, 10.6, 10.59], [4.19, 4.59, 8.06], [9.72, 2.31, 6.92], [8.27, 6.59, 0.25], [0.16, 5.23, 3.55], [12.62, 3.77, 6.57], [6.19, 2.72, 6.68], [11.17, 6.74, 5.81], [8.76, 9.23, 11.33], [7.63, 1.51, 11.96], [12.77, 2.36, 4.01], [2.28, 5.4, 1.09], [12.65, 2.01, 11.22], [5.32, 5.98, 1.1], [5.33, 1.37, 3.76], [4.66, 0.52, 11.4], [8.81, 8.76, 4.17], [3.11, 3.11, 5.67], [0.2, 7.98, 1.27], [7.3, 0.76, 9.09], [0.93, 9.42, 9.87], [0.27, 3.06, 1.04], [7.38, 0.18, 5.98], [5.26, 2.84, 0.68], [1.7, 3.04, 8.75], [4.15, 5.39, 11.11], [10.4, 0.91, 0.47], [7.59, 11.46, 3.39], [7.19, 9.29, 1.24], [2.68, 2.87, 11.77], [6.0, 4.32, 3.55], [8.64, 8.08, 7.44], [4.43, 11.09, 3.61], [11.07, 5.58, 1.09], [8.72, 5.91, 3.16], [11.37, 10.52, 3.24], [0.36, 5.29, 11.71], [5.48, 6.8, 6.37]]}}, "density": {"method": "The volume that VASP's r²SCAN gave after the learned potential's quench.", "known_error": "Against 31 measured amorphous metals it was 3% high on average, and its root-mean-square error in a change was 9%.", "g_per_cm3": 9.07}, "resistivity": {"method": "Calculated by the Kubo–Greenwood formula, in r²SCAN without spin, by our plane-wave PAW DFT code, at 500 eV on a shifted 3×3×3 mesh. The formula's delta function is broadened to a half-width of 0.1 eV at 1/e of its height. The conductivity is averaged over the axes. The structure is VASP's relaxed one, with no thermal motion, so the temperature enters only by the Fermi function. Spin–orbit coupling, localisation beyond the cell, and a real sample's impurities, voids and surfaces are left out.", "known_error": "It narrowly missed our bar on 93 measured amorphous metals with under 40% of Mn, Fe and Co. It was about 10% low on average, and the root-mean-square error of the logarithm was 26% (32% among films), against 53% for one constant. By a split made afterwards, the 71 that are based on transition metals give 21% against 28%, with 83% of clearly different pairs in the right order, where our bar is 85%. All ten that measure over 300 µΩ cm came out at 0.4 to 0.7 of that. Only one of the 93 held nitrogen, and none was a boride or phosphide of an early transition metal.", "at_300_k_microohm_cm": 143.0, "at_other_broadenings_microohm_cm": {"0.05 eV": 145.0, "0.2 eV": 141.0, "0.4 eV": 135.0}, "notes_on_the_results": {"cautions": ["Among the checked alloys that were calculated at 100 to 200 µΩ cm, one constant did as well as this method (22%), so a small difference from another such alloy may not be real."]}}, "density_of_states": {"method": "Our sums over the same levels, in r²SCAN without spin, by our plane-wave PAW DFT code, each broadened by exp(−x²/s²) with s = 0.15 eV, and counting both spins.", "known_error": "It wasn't checked against measurements. A measured Sommerfeld coefficient is larger than the bare one, by the electrons' coupling to vibrations and spins.", "at_the_fermi_level_per_ev_and_atom": 1.0}, "run_times": ["r²SCAN ground state and Kubo–Greenwood sums in our DFT code (100 atoms): 478 s on 16 vCPUs (AMD EPYC)."]}